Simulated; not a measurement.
{"material": "amorphous Hf₅₉Ti₂₄Ta₁₇ oxide", "nominal_atomic_percent": {"Hf": 19.12, "O": 67.59, "Ta": 5.51, "Ti": 7.78}, "how_its_cells_were_made": "The learned potential PET-MAD-S 1.6 cooled 6 melts of about 101 atoms (starting temperature 4000 to 4400 K) at 87 to 97 K/ps, with its pressure corrected to DFT's, to 45% of their starting temperature, and then to 300 K in a few ps. VASP, in r²SCAN+rVV10 without spin, then relaxed each glass's atoms and volume at 0 K. Springs kept the hot anions from pairing. So fast a quench leaves more disorder than a real glass has, and the composition may really crystallise or unmix.", "cell": "Number 4 of 6. One cell's values scatter about the glass's.", "atoms_in_the_cell": {"Hf": 19, "O": 67, "Ta": 6, "Ti": 7}, "structure": {"method": "A learned potential's quench, last relaxed in r²SCAN+rVV10 by our DFT code.", "cubic_cell_side_angstrom": 10.603, "positions_angstrom": {"Hf": [[0.86, 1.25, 10.31], [8.92, 2.76, 8.15], [8.39, 2.39, 4.31], [2.21, 0.06, 5.06], [3.88, 2.47, 0.06], [1.49, 2.54, 3.32], [4.79, 3.18, 3.81], [1.28, 8.23, 10.55], [2.35, 5.48, 2.2], [9.02, 9.73, 9.73], [4.07, 5.67, 9.98], [9.58, 3.78, 1.47], [8.64, 9.62, 5.77], [9.92, 10.49, 2.47], [0.6, 7.63, 4.71], [0.71, 8.99, 7.54], [0.65, 5.78, 8.26], [5.87, 6.35, 2.05], [6.57, 9.51, 2.72]], "O": [[5.51, 4.86, 3.19], [6.99, 10.13, 7.04], [3.21, 8.66, 0.7], [2.46, 8.66, 5.86], [9.54, 4.76, 8.66], [4.51, 3.79, 9.26], [5.35, 3.98, 5.63], [6.15, 8.23, 1.12], [4.89, 10.21, 1.91], [2.49, 6.74, 3.99], [3.11, 4.26, 0.69], [1.34, 4.16, 7.25], [2.09, 0.15, 7.19], [0.69, 6.96, 6.65], [1.24, 10.07, 1.09], [10.14, 6.27, 3.64], [3.99, 6.41, 1.33], [8.03, 3.34, 10.54], [6.95, 6.48, 5.99], [6.36, 1.81, 4.49], [3.06, 9.35, 3.57], [0.25, 9.59, 5.57], [4.78, 10.13, 8.69], [8.49, 8.95, 2.53], [6.95, 9.69, 9.87], [3.38, 1.36, 3.59], [0.08, 7.57, 9.01], [6.05, 1.78, 7.29], [1.17, 0.43, 3.32], [8.28, 1.02, 8.94], [3.62, 0.39, 0.14], [7.48, 6.83, 8.76], [0.99, 6.81, 1.37], [6.2, 5.44, 0.18], [5.29, 7.78, 3.57], [4.22, 0.04, 5.83], [3.65, 2.65, 7.05], [7.76, 3.27, 2.43], [9.31, 9.41, 7.69], [8.67, 2.25, 6.31], [2.94, 3.98, 3.6], [9.58, 0.52, 0.55], [7.36, 0.67, 2.0], [4.78, 8.15, 6.52], [9.79, 8.43, 0.52], [0.49, 10.03, 9.35], [5.16, 2.58, 1.79], [7.11, 4.04, 8.25], [2.39, 2.13, 9.26], [2.16, 1.85, 1.4], [0.76, 4.24, 2.36], [9.01, 0.4, 4.31], [8.64, 4.39, 4.75], [9.03, 5.68, 0.68], [2.21, 6.14, 9.47], [10.01, 2.22, 2.91], [4.9, 5.61, 7.77], [10.59, 2.97, 0.06], [9.08, 7.76, 5.28], [5.87, 1.68, 10.12], [0.13, 1.86, 8.26], [6.75, 9.73, 4.71], [7.8, 6.55, 2.86], [0.17, 8.65, 3.03], [1.43, 2.01, 5.4], [2.5, 8.62, 8.6], [4.91, 7.61, 9.42]], "Ta": [[5.3, 3.57, 7.41], [4.87, 9.2, 10.56], [2.93, 0.0, 1.98], [6.03, 7.02, 7.47], [1.8, 2.37, 7.34], [7.85, 5.23, 9.79]], "Ti": [[5.95, 0.48, 5.77], [3.77, 7.94, 4.55], [3.61, 9.44, 7.46], [9.59, 7.38, 2.08], [6.51, 0.56, 8.76], [8.32, 6.11, 4.57], [6.87, 2.19, 1.16]]}}, "density": {"method": "The volume that VASP's r²SCAN+rVV10 gave after the learned potential's quench.", "known_error": "It was 4% from the measured density (root mean square) in 45 oxide glasses and dense films.", "g_per_cm3": 8.2}, "thermal_conductivity": {"method": "Calculated by the harmonic theory of Allen and Feldman, in r²SCAN+rVV10 without spin, by our plane-wave PAW DFT code. That relaxed the cell's atoms again at its volume, to 0.003 eV/Å, and found its force constants by perturbation theory, at 500 eV and Γ. They were interpolated to 4×4×4 wavevectors, with the long-ranged forces of the Born charges. A mode's diffusivity sums its couplings to the others by the heat flux, and we gave that sum's delta function a Gaussian's standard deviation of 1.2 meV, which is four spacings of the lower half of the modes. The modes have Bose–Einstein statistics, and the structure is frozen at every temperature. Anharmonicity, the long free paths of sound waves, any electrons' heat and a film's interfaces are left out.", "known_error": "It usually reads low, and it failed its check on films. For about 55 bulk oxide glasses at room temperature, it gave a median 0.8 of the measured value, and 0.65 to 1.1 for eight in ten. About a quarter of those were measured as diffusivities, which we multiplied by our own heat capacities. For 19 oxide and nitride films the median was 0.8 too, but that range was 0.5 to 1.6, and it predicted the changes between one laboratory's films no better than assuming none. In–Zn and In–Ga–Zn oxides read 0.45 to 0.75, and no oxide of Hf or Zr could be checked. Other temperatures are nearly unchecked, and the cold values can be much lower still, as Si₃N₄'s was at 100 K.", "at_300_k_w_per_m_k": 0.895, "along_x_y_and_z_at_300_k_w_per_m_k": [0.89, 0.824, 0.971], "by_temperature_w_per_m_k": {"100 K": 0.405, "150 K": 0.583, "200 K": 0.72, "250 K": 0.821, "300 K": 0.895, "400 K": 0.989, "500 K": 1.04, "600 K": 1.07}}, "dielectric_response": {"method": "Perturbation theory in r²SCAN+rVV10 by our DFT code, on a shifted 2×2×2 mesh, with the ions' part from the harmonic modes at Γ. One soft mode can dominate that part in a cell.", "known_error": "These weren't themselves checked against measurements. In 356 oxide cells both constants were a median 2% above those of a method in VASP, whose static constant erred by about 25% against measured oxides. That one was 1.6 to 1.8 times too high for five of nine films with much La or Zr, and only 0.4 to 0.6 of the four highest measured constants, those of Nb₂O₅, SrTa₂O₆, LaLuO₃ and a bismuth borate.", "electronic_dielectric_constant": 4.75, "static_dielectric_constant": 21.7, "mean_born_charges_e": {"Hf": 5.24, "O": -2.56, "Ta": 6.29, "Ti": 4.89}}, "run_times": ["r²SCAN+rVV10 relaxation, perturbation theory with a field and Allen–Feldman sums in our DFT code (99 atoms): 829 s on 16 vCPUs (AMD EPYC)."]}